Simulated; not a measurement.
{"formula": "FeSc2TiO6", "space_group": "P1", "property": "orbital make-up of the electronic states", "method": {"name": "r²SCAN+U (U = 2.5 eV on Fe and 1.4 eV on Ti), with Löwdin's projections of the states", "program": "our DFT code", "known_error": "In our tests on eleven compounds of Cr to Ni, VASP's U, which acts on other orbitals than our DFT code's, gave the d states 1 to 9 points more of the valence edge, in one made the lowest empty state another band's, and moved the d states' centre up by up to 0.4 eV and the anion's p down by up to 0.6 in the five where those were compared, while another choice of orbitals often changes a share by 10 to 60% of itself."}, "notes": ["Our DFT code projects the states on free atoms' orbitals, made orthogonal by Löwdin's method, and our own script averages over energy, so counts and shares are approximate.", "A shell's centre is the mean energy of the middle 80% of its filled states, over all its element's atoms, and its marks are the means around their 10% and 90% points. Its count includes its share of the bonds, so a formally empty shell has one too.", "What a shell has below the lowest energy that is counted, as in the 2s bands of N, O and F, is left out, so its count can be short.", "Energies are from the valence-band top, and states are counted down to −12 eV. A shell may have gaps between its marks, so its centre is a mean and needn't be a level. Weight in a distant band can pull a mark far out, and the centre too.", "The U lowers the filled states of the shell that it acts on and raises the empty ones, so these figures depend on its size.", "The shares of the highest filled and the lowest empty state are means over any states that are degenerate with them. Those within 0.3 eV can differ, since a flatter band nearby can outweigh that state.", "The rest of the states lies in shells that aren't named, such as most elements' outer s, or in no orbital, as between the atoms. Most metals' empty p shells aren't projected on, so their neighbours' counts and shares take in part of that weight.", "The d shell of Sc is wide enough to take in part of the neighbours' states, so its weight in the filled states can be too high.", "The remaining notes are on the crystal's structure and ground state.", "In our tests on oxides, the gap in r²SCAN with a U missed measured ones by 0.5 eV on average, and was about as often too wide as too narrow.", "r²SCAN+U can choose the wrong magnetic order, or give one to a crystal that really has none."], "caution": "The crystal's structure or ground state is in some doubt; see the notes after the results.", "structure": {"cell": {"a": 5.223, "b": 5.236, "c": 5.545, "alpha": 117.22, "beta": 90.99, "gamma": 119.59}, "sites": [["Fe", "1a", 0, 0, 0], ["Sc", "1a", 0.2163, 0.4323, 0.6403], ["Sc", "1a", 0.7182, 0.436, 0.14], ["Ti", "1a", 0.5098, 0.0167, 0.5169], ["O", "1a", 0.1431, 0.5616, 0.3366], ["O", "1a", 0.3226, 0.2151, 0.8153], ["O", "1a", 0.4086, 0.196, 0.3259], ["O", "1a", 0.6124, 0.9241, 0.8226], ["O", "1a", 0.7854, 0.9231, 0.3365], ["O", "1a", 0.8976, 0.4973, 0.8127]], "relaxed_in": "r²SCAN+U (U = 2.5 eV on Fe and 1.4 eV on Ti)", "starting_structure": "a calculated one from the Alexandria database"}, "values": {"filled_shells": {"Fe 3d": {"electrons_per_atom": 6.1, "centre_eV": -3.49, "lower_mark_eV": -5.9, "upper_mark_eV": -0.4}, "Sc 3d": {"electrons_per_atom": 1.2, "centre_eV": -4.36, "lower_mark_eV": -5.8, "upper_mark_eV": -2.6}, "Ti 3d": {"electrons_per_atom": 1.9, "centre_eV": -4.67, "lower_mark_eV": -5.9, "upper_mark_eV": -2.7}, "O 2p": {"electrons_per_atom": 5.0, "centre_eV": -3.87, "lower_mark_eV": -5.7, "upper_mark_eV": -2.2}}, "shares_within_0.3_eV_of_the_valence_band_top_percent": {"Fe 3d": 85, "O 2p": 10, "Sc 3d": 2, "Ti 3d": 2, "the rest": 1}, "shares_within_0.3_eV_of_the_conduction_band_bottom_percent": {"Ti 3d": 69, "Sc 3d": 13, "O 2p": 10, "Fe 3d": 5, "the rest": 3}, "shares_of_the_highest_filled_state_percent": {"Fe 3d": 85, "O 2p": 11, "Sc 3d": 2, "Ti 3d": 1, "the rest": 1}, "shares_of_the_lowest_empty_state_percent": {"Ti 3d": 67, "Sc 3d": 15, "O 2p": 8, "Fe 3d": 6, "the rest": 5}}, "ground_state": {"method": "r²SCAN+U", "program": "our DFT code", "energy_above_hull_meV_per_atom": 24, "magnetic_order": "antiferromagnetic"}, "notes_on_the_results": {"notes": ["The remaining notes are on the crystal's structure and ground state.", "The electrons with a U may settle in several states, and this is the lowest that a search found in this cell."]}, "run_times": {"this_property": ["Our DFT code, r²SCAN+U single point with density of states (20 atoms, 108 k-points, 1,008-point k-mesh for the density of states, spin-polarised): 7.3 min on 16 vCPUs (AMD EPYC)."]}}